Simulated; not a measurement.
{"formula": "Tc", "space_group": "P6_3/mmc", "property": "the elastic constants, and the bulk, shear and Young's moduli", "method": {"name": "small strains, starting from the crystal as relaxed in optB86b-vdW", "program": "VASP 6.6.1", "run_in": "optB86b-vdW", "as_run": ["VASP strained the relaxed crystal, in optB86b-vdW."], "in_general": "The cell is strained slightly along each independent direction, its atoms are relaxed, and the elastic constants are read from the stresses, in the ground state's own method and magnetic order. The moduli are Hill's means for a dense polycrystal at 0 K. They say how a perfect crystal gives at first, and nothing of when it yields or breaks. Our DFT code, VASP or ABINIT gives the forces and stresses, and our own scripts fit the constants to them. Outside our DFT code they also relax the atoms, and they correct VASP's stress for its cutoff."}, "notes": ["VASP strained the relaxed crystal, in optB86b-vdW."], "structure": {"cell": {"a": 2.739, "c": 4.381}, "sites": [["Tc", "2c", "1/3", "2/3", 0.25]], "relaxed_in": "optB86b-vdW", "starting_structure": "a measured one from the Crystallography Open Database"}, "values": {"bulk_modulus_in_GPa": 313, "shear_modulus_in_GPa": 144, "Young's_modulus_in_GPa": 374}, "notes_on_the_results": {"notes": ["Elastic constants in GPa (atoms relaxed under strains of about 2%, x along a and y in the plane of a and b): C₁₁ = 509, C₁₂ = 238, C₁₃ = 188, C₃₃ = 571, C₄₄ = 132.", "A polycrystal, by Hill's mean: bulk modulus 313 GPa, shear modulus 144 GPa, Young's modulus 374 GPa, Poisson's ratio 0.30."]}, "run_times": {"this_calculation": ["The learned potential PET-OMat, finite-difference Hessian to precondition DFT's relaxation, 4 runs (2 atoms): 1 to 10 s each on 4 vCPUs (AMD EPYC), summing to 22 s.", "VASP, optB86b-vdW relaxation in a fixed cell for the elastic constants, 4 runs (2 atoms, 17,100 k-points): from 40 s (1 step) to 54 min (9 steps) on 16 vCPUs (AMD EPYC), summing to 84 min.", "Together these used 22 vCPU-hours."]}}